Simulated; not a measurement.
{"formula": "YIrIn", "space_group": "P-62m", "property": "electric field gradients and quadrupole couplings", "method": {"name": "r²SCAN", "program": "dft", "known_error": "These runs use's own PAW data, which differ from the ground state's."}, "notes": ["The gradients are for atoms at rest. Vzz is the tensor's principal value of largest size. A coupling is the size of eQVzz/h, for the isotope's tabulated quadrupole moment Q (Stone, IAEA, INDC(NDS)-0833, 2021). A site's number counts its element's sites in the structure's order.", "Spin–orbit coupling is left out, which can move the gradients at and beside Ir and In. In our tests it moved some heavy elements' by next to nothing, and Bi's in Bi₂Se₃ by over half."], "caution": "Some of these results are doubtful; see the notes after them.", "values": {"sites": {"Y": {"Vzz_1e21_V_per_m2": -2.55, "asymmetry": 0.32}, "Ir1": {"Vzz_1e21_V_per_m2": 16.8, "asymmetry": 0.0, "Vzz_axis": "along c", "isotope": "191Ir", "quadrupole_coupling_size_MHz": 331, "highest_NQR_line_MHz": 165}, "Ir2": {"Vzz_1e21_V_per_m2": 26.6, "asymmetry": 0.0, "Vzz_axis": "along c", "isotope": "191Ir", "quadrupole_coupling_size_MHz": 524, "highest_NQR_line_MHz": 262}, "In": {"Vzz_1e21_V_per_m2": 3.18, "asymmetry": 0.95, "isotope": "115In", "quadrupole_coupling_size_MHz": 59.4, "highest_NQR_line_MHz": 9.13}}}, "structure": {"cell": {"a": 7.461, "c": 3.966}, "sites": [["Y", "3f", 0.4065, 0, 0], ["Ir", "1a", 0, 0, 0], ["Ir", "2d", "1/3", "2/3", 0.5], ["In", "3g", 0.7446, 0, 0.5]], "relaxed_in": "r²SCAN", "starting_structure": "a calculated one from the Alexandria database"}, "ground_state": {"method": "r²SCAN", "program": "dft", "energy_above_hull_meV_per_atom": 6, "magnetic_order": "none"}, "notes_on_the_results": {"notes": ["By Löwdin's projections in the DFT code, Ir1's d orbitals hold 8.23 electrons, and dxy + dx²−y² − (dxz + dyz)/2 − dz² is +0.06, with z along the axis of Vzz; Ir2's d orbitals hold 8.25 electrons, and dxy + dx²−y² − (dxz + dyz)/2 − dz² is −0.05, with z along the axis of Vzz. These counts move charge from anions to cations, so they compare only between sites with like neighbours, and to about 0.03 electron. A positive imbalance makes Vzz more positive, but uneven p orbitals, which aren't counted, often outweigh it.", "The gradient at Ir1 and Ir2 is less sure than the known error says.", "At Y and In, a coarser mesh of k-points may change the gradient by up to a quarter, or by 0.04 × 10²¹ V/m² where it is small.", "Where the asymmetry is near 1, Vzz's sign and axis say little.", "The remaining notes are on the crystal's structure and ground state.", "The crystal lies 6 meV per atom above another structure of this formula, one built by analogy with a form of YIrGa, in space group Pnma."]}, "run_times": {"this_property": ["r²SCAN single point with electric field gradients (9 atoms, 2,541 k-points): 79 s on 4 vCPUs (Intel Xeon).", "r²SCAN single point with electric field gradients on a coarser k-mesh as a check (9 atoms, 1,296 k-points): 58 s on 4 vCPUs (Intel Xeon).", "r²SCAN single point (9 atoms, 637 k-points): 30 s on 4 vCPUs (AMD EPYC).", "Together these used 11 vCPU-minutes."]}}